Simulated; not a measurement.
{"property": "core-level binding energies and their shifts (XPS)", "surface": "bare Rh(111)", "species": "HNEt2 (diethylamine), adsorbed whole. Its N is bonded to 1 Rh of the surface.", "structure_from": "r²SCAN+rVV10 in our DFT code relaxed it, after a search with a learned potential. It's the lowest structure found in which the adsorbate stays whole, and its reactions, which may lead lower, weren't searched for. In that functional it lies at -1.68 eV from the clean slab and the free adsorbate.", "series": ["Core levels after adsorption of the secondary amines on bare Rh(111), changing the alkyl groups", "Core levels after adsorption of HNEt2 on the close-packed faces of bare metals, changing the metal"], "slab": "The slab was cut from the bulk crystal, with 4 atomic layers. The lowest 2 are held at the bulk's places. Here its cell has 64 Rh, 4 C, N and 11 H in all, on 0.99 nm², which makes 1.01 of the added species per nm².", "definition": "A binding energy is the energy that takes one electron out of that atom's core shell, with the other electrons relaxed and the nuclei held, as in the main line of an X-ray photoelectron spectrum (XPS). It counts from the Fermi level. For a shift from a gas, the clean face's work function is added. A shift is this line less the other, so that a positive one is a higher binding energy. Its initial-state part is the change in the depth of the shell's Kohn–Sham level without a hole, and its final-state part is the rest, which is negative where the hole is better screened. Satellites, multiplets and vibrations are left out.", "method": "Plane-wave PAW DFT in VASP 6.6.1, in r²SCAN, RPBE and PBEsol, all on that one structure, with a cutoff of 450 eV, real-space projectors, Gaussian smearing of 0.15 eV, a Γ-centred 3×3 mesh, and the Coulomb kernel cut off across the vacuum. The PAW files are Rh, C, N_GW and H. Each energy is the difference of two self-consistent total energies, with and without the hole (ΔSCF). The hole is spherical and has no spin, and the rest of the core is frozen. The runs have no spin. The electron goes to the Fermi level. Our own classical correction, for a charge and its mirror image with the calculated dipole, takes out the repulsion of the hole's periodic images. Charges are Bader's, from critic2, and count the hole's own. They're only a rough guide to a shift, since a hole makes its atom's basin swell, and the border between two atoms of one element moves easily. So a species' gain of Bader electrons overstates what the hole draws from the slab, most of all where its atom is bonded to the surface. A bond here is a distance within about 0.4 Å of the sum of two covalent radii.", "scale": "The calculation gives only differences, so each functional is made to match one measured line of each element, which no shift depends on: N 1s at 405.52 eV in NH3 gas (as given by Jana and Herbert, 2023); C 1s at 290.84 eV in CH4 gas (as given by Wang and Chong, 2025); Rh 3d5/2 at 307.2 eV from the Fermi level in rhodium (as given by the X-Ray Data Booklet).", "known_errors": "Our lab check was on faces of metals, clean and with atoms or small molecules. r²SCAN missed 19 measured shifts of the substrate's own top atoms by 0.07 eV on average, or 20% of their mean size (RPBE by 0.06 eV and PBEsol by 0.06 eV), and by 0.1 at most, and had the right sign in 15 of the 15 of 0.2 eV or more. It missed 34 binding energies by 0.20 eV on average, or 0.05% (RPBE by 0.26 eV and PBEsol by 0.27 eV), and by 0.7 at most. In a change of those from one species or surface to another it missed by 0.29 eV, or 23% of the changes' mean size. That met our own marks. It had no case like this one, with such a species on this sort of substrate, so these values' errors may be larger. On the molecules by which we chose the PAW files, r²SCAN's shifts differed on average from those of all-electron PySCF, whose whole core relaxes, by 0.04 eV for N (1%; 8 molecules; 0.02 eV in the final-state part alone) and 0.05 eV for C (1%; 10 molecules; 0.03 eV in the final-state part alone). No all-electron calculation has tested the frozen core of Rh. In tests on Al, Cu or Ru, a line moved by 0.02 eV on average and 0.07 at most with the holes twice as far apart, at the same coverage (6 holes, in PBEsol); by 0.01 eV on average and 0.02 at most with a finer k-mesh (6 holes, in PBEsol); by 0.04 eV on average and 0.14 at most with a cutoff of 600 eV and exact projectors (6 holes, in r²SCAN). At the top of a tall species the holes' distance moved one by 0.11 eV. No thicker slab of a metal was tested. No shift of a surface species from a free molecule was checked against measurements, and such a one also has the error of the face's vacuum level. The lines are for this coverage, and include the field of the species in the other cells. In three PBEsol tests outside metals, a quarter of the coverage moved a line by 0.14 to 0.37 eV, or 14 to 27% of the species' change to the vacuum level. A line also depends on its structure: bonds 0.02 Å shorter moved one molecule's Hf 4f by 0.22 eV.", "substrate": {"about": "Its own lines are of a hole in a supercell of 64 atoms of the bulk crystal, at the slab's calculated lattice. The scales' crystals have lattices of their own, so even a pure metal's line can differ a little from the one that sets its scale.", "binding_energy_eV": {"Rh 3d5/2": {"r²SCAN": 307.22, "RPBE": 307.22, "PBEsol": 307.22}}, "clean_face's_work_function_eV": {"r²SCAN": 5.14, "RPBE": 4.97, "PBEsol": 5.29}, "work_function_with_the_species_in_r²SCAN_eV": 3.84}, "lines": [{"line": "N 1s", "atom": "N1", "which_is": "N in HNEt2, bonded to H and 2 C, and to Rh of the surface", "atoms_like_it_with_itself": 1, "bond_lengths_ang": {"H": [1.02], "C": [1.48, 1.49], "surface Rh": [2.16]}, "height_over_the_clean_face's_outermost_heavy_atom_ang": 2.3, "binding_energy_eV": {"r²SCAN": 399.63, "RPBE": 399.65, "PBEsol": 399.65}, "shifts": [{"from": "free HNEt2's N bonded to H and 2 C", "eV": {"r²SCAN": 0.32, "RPBE": 0.21, "PBEsol": 0.4}, "initial-state_part_in_r²SCAN_eV": 3.28, "final-state_part_in_r²SCAN_eV": -2.96}], "in_r²SCAN": {"bader_charge_without_and_with_the_hole_e": [-1.09, -1.18], "species'_gain_of_bader_electrons_with_the_hole": 0.48, "correction_for_the_hole's_images_already_included_eV": -0.04}}, {"line": "C 1s", "atom": "C2", "which_is": "C in HNEt2, bonded to 2 H, N and C", "atoms_like_it_with_itself": 2, "bond_lengths_ang": {"H": [1.09, 1.1], "N": [1.48], "C": [1.52]}, "height_over_the_clean_face's_outermost_heavy_atom_ang": 2.9, "binding_energy_eV": {"r²SCAN": 285.57, "RPBE": 285.54, "PBEsol": 285.45}, "shifts": [{"from": "free HNEt2's C bonded to 2 H, N and C", "eV": {"r²SCAN": -0.54, "RPBE": -0.67, "PBEsol": -0.55}, "initial-state_part_in_r²SCAN_eV": 1.85, "final-state_part_in_r²SCAN_eV": -2.39}], "in_r²SCAN": {"bader_charge_without_and_with_the_hole_e": [0.31, -0.78], "species'_gain_of_bader_electrons_with_the_hole": 0.41, "correction_for_the_hole's_images_already_included_eV": -0.08}}, {"line": "C 1s", "atom": "C3", "which_is": "C in HNEt2, bonded to 3 H and C", "atoms_like_it_with_itself": 2, "bond_lengths_ang": {"H": [1.09, 1.09, 1.1], "C": [1.51]}, "height_over_the_clean_face's_outermost_heavy_atom_ang": 3.2, "binding_energy_eV": {"r²SCAN": 284.68, "RPBE": 284.68, "PBEsol": 284.54}, "shifts": [{"from": "free HNEt2's C bonded to 3 H and C", "eV": {"r²SCAN": -0.73, "RPBE": -0.86, "PBEsol": -0.74}, "initial-state_part_in_r²SCAN_eV": 1.57, "final-state_part_in_r²SCAN_eV": -2.3}], "in_r²SCAN": {"bader_charge_without_and_with_the_hole_e": [-0.01, -1.11], "species'_gain_of_bader_electrons_with_the_hole": 0.37, "range_of_the_like_atoms'_initial-state_shifts_from_this_one_eV": [0.0, 0.14], "correction_for_the_hole's_images_already_included_eV": -0.1}}, {"line": "Rh 3d5/2", "atom": "Rh4", "which_is": "surface Rh bonded to 9 Rh, and to N of the species", "atoms_like_it_with_itself": 1, "bond_lengths_ang": {"Rh": "2.69 to 2.75", "species N": [2.16]}, "height_over_the_clean_face's_outermost_heavy_atom_ang": 0.1, "binding_energy_eV": {"r²SCAN": 307.15, "RPBE": 307.11, "PBEsol": 307.11}, "shifts": [{"from": "the substrate's own line", "eV": {"r²SCAN": -0.07, "RPBE": -0.11, "PBEsol": -0.11}, "initial-state_part_in_r²SCAN_eV": -0.23, "final-state_part_in_r²SCAN_eV": 0.16}], "in_r²SCAN": {"bader_charge_without_and_with_the_hole_e": [0.11, -0.02], "correction_for_the_hole's_images_already_included_eV": 0.0}}], "agreement_of_the_functionals": {"shifts_whose_sign_they_agree_on": 3, "shifts_whose_sign_they_disagree_on": 0, "other_shifts_within_0.1_eV_of_zero_in_one_or_more": 1, "their_mean_span": "0.12 eV, or 30% of the shifts' mean size"}, "clean_face's_top_atoms'_binding_energies_in_r²SCAN_eV": ["Rh bonded to 9 Rh, 0.0 Å deep: 306.79", "Rh bonded to 12 Rh, 2.2 Å deep: 307.41"], "structure": {"about": "In Å, with z along the outward normal. The atoms with lines are numbered, and the rest of the species and the slab's nearest atoms follow.", "cell_ang": [[10.714, 0.0, 0.0], [-5.357, 9.279, 0.0], [0.0, 0.0, 22.0]], "atoms": ["N1 0.00 0.00 0.00", "C2 -1.26 -0.43 0.64", "C3 1.29 -1.94 0.93", "Rh4 0.03 -0.20 -2.15", "C 1.22 -0.45 0.72", "C -1.41 0.01 2.09", "H 0.55 -2.30 1.66", "H 1.11 -2.49 -0.01", "H 2.28 -2.22 1.29", "H 1.28 0.07 1.68", "H 2.08 -0.11 0.12", "H 0.01 1.02 0.02", "H -1.34 -1.52 0.54", "H -2.08 0.00 0.04", "H -2.41 -0.24 2.44", "H -0.69 -0.47 2.75", "H -1.29 1.10 2.18", "Rh 1.38 -2.52 -2.29", "Rh -2.67 -0.19 -2.30", "Rh 2.72 -0.18 -2.30", "Rh -1.32 -2.52 -2.30", "Rh 1.37 2.15 -2.30", "Rh -1.32 2.15 -2.30", "Rh 0.03 -1.72 -4.42", "Rh 1.36 0.58 -4.43", "Rh -1.30 0.58 -4.43", "Rh 0.03 -4.83 -2.29"]}, "run_times": ["the ground state of a slab in VASP, in PBEsol and then RPBE and then r²SCAN (80 atoms): 1,774 s on 16 vCPUs (Intel Xeon).", "a core hole of a slab in VASP, in PBEsol and then RPBE and then r²SCAN, 4 runs (80 atoms): 2,235 to 2,544 s each on 16 vCPUs (AMD EPYC, Intel Xeon)."]}